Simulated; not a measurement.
{"material": "P-3m1 Sb₂Te(0001) on Fd-3m LaMg₂(111)", "family": "joints between two conductors", "design": {"substrate": "LaMg2", "film": "Sb2Te", "fit": 1}, "method": "One abrupt interface between two stoichiometric slabs in vacuum, at 0 K, with the film strained to the substrate. Indices are on the axes of each space group's standard setting. Each crystal was relaxed beforehand in r²SCAN+rVV10 in VASP. The learned potential PET-MAD ranked its faces and endings, and with D3 chose the arrangement, and but for magnetic metals and some other magnets set the film's thinning and inner displacements and each slab's far face, which DFT holds as they are. r²SCAN+rVV10 in our DFT code (PAW, 480 eV, dipole correction) relaxed up to 6 Å on each side of the interface, and the same atoms of each slab alone, for up to three pairs of endings. The values are those of the pair with the highest work of separation less the cost of its two cuts, which is the potential's less what the bare slabs gain in DFT.", "check_against_measurements": {"summary": "The works were compared with published values for 30 pairs. The 6 pairs of solid elements, whose values rest on estimated surface energies, were 0.27 J/m² off (root mean square), but the 24 of a metal on a carbide, nitride or boride, mostly measured as liquid drops and then raised by 28% (the median by which the solid metals' calculated surface energies exceed their liquids' measured surface tensions), were 1.3 J/m² too high on average, and their differences hardly beat predicting none (1.15 against 1.26 J/m²). The work functions of 41 faces, nearly all of elements, were 0.31 eV off, and 0.11 eV too low on average. Works between other compounds, and the distance, are unchecked. About a fifth of the library was added after this comparison: most of its magnets, ordered alloys and semimetals, every crystal of over 24 atoms, and those with Pr, Nd or a noble gas.", "properties": {"work of separation": {"bar": "missed, with an error in a change of 1.18 J/m², against a bar of 0.45 and 1.44 for predicting no change", "least_change_taken_as_resolved": "1.45 J/m²"}, "contact potential": {"bar": "missed, with an error in a change of 0.41 eV, against a bar of 0.30 and 0.82 for predicting no change", "least_change_taken_as_resolved": "0.45 eV"}}}, "warnings": ["Nothing tests how far the two crystals would react in time, or whether this interface could be grown. Other faces, endings or oxygen contents can give very different values."], "caution": "Some of these results are doubtful; see the notes after them.", "substrate": {"formula": "LaMg2", "space_group": "Fd-3m", "lattice_lengths_A": [8.759, 8.759, 8.759], "face": "(111)", "cells_in_the_ending": 1, "outer_planes_before_relaxing": "La, Mg at 0.6 Å, La at 1.3 Å", "on_the_relaxed_bare_face": "each element's outermost atom lies at a depth of 0.0 Å for La and 0.4 Å for Mg", "bare_work_function_eV": 3.12}, "film": {"formula": "Sb2Te", "space_group": "P-3m1", "lattice_lengths_A": [4.316, 4.316, 17.768], "face": "(0001)", "cells_in_the_ending": 1, "outer_planes_before_relaxing": "Sb, Sb at 1.5 Å", "on_the_relaxed_bare_face": "each element's outermost atom lies at a depth of 0.0 Å for Sb and 8.5 Å for Te", "note": "The lattice lengths are the unstrained crystal's, and the bare levels the strained film's.", "bare_work_function_eV": 3.99}, "fit": "9 cells of Sb₂Te(0001) on 4 of LaMg₂(111), with [1-210] along [10-1], in 132.9 Å² and 153 atoms; the film is strained by −4.3% and −4.3% in the plane and +6.7% along its normal", "values": {"work_of_separation_J_per_m2": 1.61, "shortest_distance_across_A": 2.98, "contact_potential_eV": 0.88}, "standard_errors": {"work_of_separation_J_per_m2": 0.01, "contact_potential_eV": 0.37, "shortest_distance_across_A": 0.12}, "definitions": {"work_of_separation_J_per_m2": "The energy to part the interface into two relaxed slabs, with the film still strained.", "shortest_distance_across_A": "The shortest distance between an atom of the substrate and one of the film.", "contact_potential_eV": "The film's work function less the substrate's, on the bare faces that join.", "standard_errors": "Rough allowances for tied endings, a field in a slab, charge in r²SCAN's bands or a semimetal's gap on the k-mesh. They aren't statistical, and leave out the method's own error."}, "search": ["the learned potential PET-MAD, with D3's dispersion, relaxed 64 placings of 4 pairs of endings, and has a work of separation of 1.54 J/m² for this one", "LaMg₂ ends, before relaxing and in one cell of its face, in La, Mg at 0.6 Å, La at 1.3 Å", "Sb₂Te ends, before relaxing and in one cell of its face, in Sb, Sb at 1.5 Å"], "other_endings": ["in the same DFT with LaMg₂ ending in Mg₃, La at 1.9 Å, Mg at 2.5 Å and Sb₂Te ending in Te, Sb at 1.7 Å, which ranks 0.00 J/m² behind: contact potential +0.14 eV and work of separation 1.60 J/m², with a bare work function of 3.84 eV for LaMg₂, a bare work function of 3.98 eV for Sb₂Te and Te–Mg nearest across (its joined cell's furthest atom, of Te, moved 2.06 Å; less sure, for a rearranged joined cell and the start of a reaction or of mixing)", "in the same DFT with LaMg₂ ending in Mg₃, La at 1.9 Å, Mg at 2.5 Å, which ranks 0.42 J/m² behind: contact potential +0.15 eV and work of separation 1.19 J/m², with a bare work function of 3.84 eV for LaMg₂ and Sb–Mg nearest across (its joined cell's furthest atom, of Sb, moved 2.00 Å; less sure, for a rearranged joined cell)", "another pair of endings ties with the first, in this ranking or in the potential's alone, so its values could have come first"], "bonding": "shortest distance across 2.98 Å (Sb–La, the film's atom first); contacts within 1.17 times their covalent radii and 0.7 Å of both atoms' shortest: Sb–La 20.3 per nm² at 2.98–3.76 Å, Sb–Mg 4.5 per nm² at 2.99–3.10 Å", "structure": {"cell_A": [[12.387, 0.0, 0.0], [-6.193, 10.727, 0.0], [0.0, 0.0, 44.8]], "symbols": "Mg Mg Mg La Mg La Mg Mg Mg La Mg La Mg Mg Mg La Mg La Mg Mg Mg La Mg La Mg Mg Mg La Mg La Mg Mg Mg La Mg La Mg Mg Mg La Mg La Mg Mg Mg La Mg La Mg Mg Mg La Mg La Mg Mg Mg La Mg La Mg Mg Mg La Mg La Mg Mg Mg La Mg La Te Sb Te Sb Te Sb Sb Sb Sb Te Sb Te Sb Te Sb Sb Sb Sb Te Sb Te Sb Te Sb Sb Sb Sb Te Sb Te Sb Te Sb Sb Sb Sb Te Sb Te Sb Te Sb Sb Sb Sb Te Sb Te Sb Te Sb Sb Sb Sb Te Sb Te Sb Te Sb Sb Sb Sb Te Sb Te Sb Te Sb Sb Sb Sb Te Sb Te Sb Te Sb Sb Sb Sb", "substrate_atoms": 72, "positions_from_the_learned_potential_A": [[1.53, 2.68, 6.78], [10.83, 2.68, 6.78], [-3.11, 10.72, 6.78], [6.18, 10.72, 8.57], [-0.01, 3.57, 9.23], [3.09, 1.79, 9.78], [-1.55, 4.47, 11.7], [1.55, 4.47, 11.7], [0.0, 1.79, 11.7], [3.1, 1.79, 13.6], [0.0, 0.0, 14.23], [-0.0, 3.59, 14.89], [4.68, 0.95, 16.76], [1.56, 0.91, 16.68], [3.15, 3.59, 16.75], [-0.02, 3.56, 18.12], [3.01, 1.84, 19.24], [0.01, 0.09, 20.49], [-1.57, 8.04, 6.78], [7.73, 8.04, 6.78], [-0.01, 5.35, 6.78], [9.28, 5.36, 8.57], [-3.1, 8.93, 9.23], [-0.01, 7.15, 9.78], [-4.65, 9.83, 11.7], [-1.55, 9.83, 11.7], [-3.1, 7.15, 11.7], [-0.0, 7.15, 13.6], [-3.1, 5.36, 14.23], [-3.07, 8.95, 14.89], [1.53, 6.22, 16.72], [-1.57, 6.25, 16.72], [-0.02, 8.95, 16.74], [-3.13, 8.96, 18.16], [-0.04, 7.12, 19.39], [9.03, 5.25, 19.87], [7.72, 2.68, 6.78], [4.64, 2.68, 6.78], [3.09, 10.72, 6.78], [-0.01, 10.72, 8.57], [6.19, 3.57, 9.23], [9.28, 1.79, 9.78], [4.65, 4.47, 11.7], [7.74, 4.47, 11.7], [6.19, 1.79, 11.7], [9.29, 1.79, 13.6], [6.19, -0.0, 14.23], [6.19, 3.56, 14.81], [10.86, 0.9, 16.63], [7.72, 0.92, 16.72], [9.23, 3.54, 16.72], [6.21, 3.57, 18.78], [9.43, 1.62, 19.19], [6.25, 0.25, 20.13], [4.63, 8.04, 6.78], [1.54, 8.04, 6.78], [6.18, 5.35, 6.78], [3.08, 5.36, 8.57], [3.09, 8.93, 9.23], [6.19, 7.15, 9.78], [1.55, 9.83, 11.7], [4.65, 9.83, 11.7], [3.1, 7.15, 11.7], [6.19, 7.15, 13.6], [3.1, 5.36, 14.23], [3.07, 8.93, 14.8], [7.73, 6.2, 16.69], [4.7, 6.17, 16.68], [6.23, 8.95, 16.59], [3.16, 8.88, 17.86], [6.21, 7.31, 19.05], [3.33, 5.56, 20.16], [0.12, 7.35, 38.02], [0.13, 4.97, 36.26], [-1.94, 6.16, 34.21], [0.13, 7.35, 32.19], [0.13, 4.96, 30.41], [-1.94, 6.16, 27.61], [0.09, 7.31, 25.99], [0.27, 4.8, 23.64], [-1.74, 6.33, 22.3], [8.38, 0.2, 38.02], [2.19, 8.55, 36.26], [0.12, 9.73, 34.21], [8.39, 0.19, 32.19], [2.19, 8.54, 30.41], [0.12, 9.73, 27.61], [8.36, 0.22, 26.01], [3.96, 9.78, 23.36], [0.33, 9.3, 22.8], [-1.94, 3.77, 38.02], [10.45, 1.39, 36.26], [8.38, 2.58, 34.21], [-1.94, 3.77, 32.19], [10.45, 1.39, 30.41], [8.38, 2.58, 27.61], [-1.95, 3.78, 25.96], [10.9, 1.78, 22.89], [8.28, 2.59, 21.74], [4.25, 7.35, 38.02], [4.26, 4.97, 36.26], [2.19, 6.16, 34.21], [4.26, 7.35, 32.19], [4.25, 4.96, 30.41], [2.19, 6.16, 27.61], [4.26, 7.32, 25.99], [4.34, 5.04, 23.51], [2.14, 6.8, 22.84], [0.12, 0.2, 38.02], [6.32, 8.55, 36.26], [4.25, 9.73, 34.21], [0.13, 0.19, 32.19], [6.32, 8.54, 30.41], [4.25, 9.73, 27.61], [0.13, 0.2, 25.99], [6.67, 8.92, 23.18], [3.04, 9.66, 20.71], [2.19, 3.77, 38.02], [2.19, 1.39, 36.26], [0.12, 2.58, 34.21], [2.19, 3.77, 32.19], [2.19, 1.39, 30.41], [0.12, 2.58, 27.61], [2.21, 3.77, 25.99], [1.95, 1.28, 22.87], [1.0, 3.37, 21.0], [-4.0, 7.35, 38.02], [8.38, 4.97, 36.26], [6.32, 6.16, 34.21], [-4.0, 7.35, 32.19], [8.38, 4.96, 30.41], [6.32, 6.16, 27.61], [-4.0, 7.33, 25.98], [8.35, 4.98, 23.52], [6.35, 6.34, 21.77], [4.25, 0.2, 38.02], [-1.94, 8.55, 36.26], [-4.0, 9.73, 34.21], [4.26, 0.19, 32.19], [-1.94, 8.54, 30.41], [-4.01, 9.73, 27.61], [4.26, 0.21, 26.0], [-2.33, 8.78, 23.66], [-2.99, 10.1, 21.0], [6.32, 3.77, 38.02], [6.32, 1.39, 36.26], [4.25, 2.58, 34.21], [6.32, 3.77, 32.19], [6.32, 1.39, 30.41], [4.25, 2.58, 27.61], [6.33, 3.77, 26.0], [6.36, 1.31, 23.6], [4.51, 2.74, 21.67]], "relaxed_positions_A": [[1.53, 2.68, 6.78], [10.83, 2.68, 6.78], [-3.11, 10.72, 6.78], [6.18, 10.72, 8.57], [-0.01, 3.57, 9.23], [3.09, 1.79, 9.78], [-1.55, 4.47, 11.7], [1.55, 4.47, 11.7], [0.0, 1.79, 11.7], [3.1, 1.79, 13.6], [0.0, 0.0, 14.23], [-0.02, 3.57, 14.82], [4.59, 0.84, 16.72], [1.55, 0.9, 16.79], [3.02, 3.58, 16.69], [-0.02, 3.53, 18.38], [3.16, 1.95, 19.35], [0.06, 0.18, 20.91], [-1.57, 8.04, 6.78], [7.73, 8.04, 6.78], [-0.01, 5.35, 6.78], [9.28, 5.36, 8.57], [-3.1, 8.93, 9.23], [-0.01, 7.15, 9.78], [-4.65, 9.83, 11.7], [-1.55, 9.83, 11.7], [-3.1, 7.15, 11.7], [0.0, 7.15, 13.6], [-3.1, 5.36, 14.23], [-3.09, 8.93, 14.82], [1.51, 6.22, 16.79], [-1.61, 6.24, 16.83], [-0.07, 8.94, 16.82], [-3.16, 8.97, 18.49], [-0.08, 7.16, 19.42], [8.55, 4.88, 20.06], [7.72, 2.68, 6.78], [4.64, 2.68, 6.78], [3.09, 10.72, 6.78], [-0.01, 10.72, 8.57], [6.19, 3.57, 9.23], [9.28, 1.79, 9.78], [4.65, 4.47, 11.7], [7.74, 4.47, 11.7], [6.19, 1.79, 11.7], [9.29, 1.79, 13.6], [6.19, 0.0, 14.23], [6.18, 3.55, 14.75], [10.88, 0.91, 16.66], [7.73, 0.85, 16.7], [9.28, 3.55, 16.74], [6.09, 3.54, 17.95], [9.39, 1.62, 19.23], [6.36, 0.26, 20.3], [4.63, 8.04, 6.78], [1.54, 8.04, 6.78], [6.18, 5.35, 6.78], [3.08, 5.36, 8.57], [3.09, 8.93, 9.23], [6.19, 7.15, 9.78], [1.55, 9.83, 11.7], [4.65, 9.83, 11.7], [3.1, 7.15, 11.7], [6.19, 7.15, 13.6], [3.1, 5.36, 14.23], [3.09, 8.94, 14.79], [7.74, 6.25, 16.72], [4.62, 6.26, 16.66], [6.26, 8.97, 16.67], [3.15, 8.91, 18.02], [6.18, 7.25, 19.14], [3.29, 5.65, 20.23], [0.11, 7.37, 38.29], [0.11, 4.99, 36.53], [-1.96, 6.18, 34.48], [0.11, 7.37, 32.46], [0.11, 4.98, 30.68], [-1.96, 6.18, 27.88], [0.08, 7.35, 26.25], [0.19, 4.86, 23.65], [-1.82, 6.32, 22.17], [8.36, 0.22, 38.29], [2.17, 8.57, 36.53], [0.11, 9.75, 34.48], [8.37, 0.22, 32.46], [2.17, 8.56, 30.68], [0.1, 9.75, 27.88], [8.34, 0.24, 26.27], [3.97, 9.63, 23.61], [0.5, 9.4, 23.13], [-1.96, 3.8, 38.29], [10.43, 1.42, 36.53], [8.36, 2.6, 34.48], [-1.96, 3.79, 32.46], [10.43, 1.41, 30.68], [8.36, 2.6, 27.88], [-1.96, 3.8, 26.26], [11.06, 1.61, 23.58], [8.67, 2.31, 22.16], [4.23, 7.37, 38.29], [4.24, 4.99, 36.53], [2.17, 6.18, 34.48], [4.24, 7.37, 32.46], [4.24, 4.98, 30.68], [2.17, 6.18, 27.88], [4.24, 7.35, 26.27], [4.33, 4.68, 23.36], [2.27, 6.72, 23.12], [0.11, 0.22, 38.29], [6.3, 8.57, 36.53], [4.24, 9.75, 34.48], [0.11, 0.22, 32.46], [6.3, 8.56, 30.68], [4.23, 9.75, 27.88], [0.11, 0.22, 26.29], [6.76, 8.93, 23.52], [3.18, 9.73, 20.88], [2.17, 3.8, 38.29], [2.17, 1.42, 36.53], [0.11, 2.6, 34.48], [2.17, 3.79, 32.46], [2.17, 1.41, 30.68], [0.1, 2.6, 27.88], [2.16, 3.8, 26.27], [2.25, 1.51, 23.17], [1.12, 3.33, 21.23], [-4.02, 7.37, 38.29], [8.37, 4.99, 36.53], [6.3, 6.18, 34.48], [-4.02, 7.37, 32.46], [8.36, 4.98, 30.68], [6.3, 6.18, 27.88], [-4.02, 7.37, 26.27], [8.33, 4.95, 23.5], [6.28, 6.54, 22.04], [4.23, 0.22, 38.29], [-1.96, 8.57, 36.53], [-4.02, 9.75, 34.48], [4.24, 0.22, 32.46], [-1.96, 8.56, 30.68], [-4.02, 9.75, 27.88], [4.23, 0.21, 26.27], [-2.23, 8.73, 23.72], [-2.92, 10.31, 21.27], [6.3, 3.8, 38.29], [6.3, 1.42, 36.53], [4.24, 2.6, 34.48], [6.3, 3.79, 32.46], [6.3, 1.41, 30.68], [4.23, 2.6, 27.88], [6.3, 3.79, 26.28], [6.14, 1.47, 23.47], [5.37, 3.27, 20.87]], "largest_force_eV_per_A": 0.06}, "notes_on_the_results": {"warnings": ["Sb₂Te has few states at its Fermi level, which its faces, strain or doping can therefore move, and it's calculated without spin–orbit coupling.", "The joined cell has rearranged, moving an atom of Sb in Sb₂Te by 2.1 Å, and another search could end elsewhere."]}, "run_times": ["structure search with the learned potential PET-MAD and D3 (153 atoms): 444 s on 16 vCPUs (AMD EPYC).", "r²SCAN+rVV10 relaxation of a slab in our DFT code, 7 runs (72 to 153 atoms): 58 to 1,647 s each on 16 vCPUs (AMD EPYC, Intel Xeon).", "r²SCAN+rVV10 single point of a slab in our DFT code, 3 runs (153 atoms): 769 to 2,863 s each on 60 vCPUs (AMD EPYC, Intel Xeon).", "r²SCAN+rVV10 single point of a slab in our DFT code, 4 runs (72 to 81 atoms): 189 to 354 s each on 16 vCPUs (Intel Xeon)."]}